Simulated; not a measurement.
{"formula": "CdSiO3", "space_group": "C2/c", "property": "relaxed structure and formation energy", "method": {"name": "r²SCAN", "program": "dft", "known_error": "On oxides and halides in our tests, it missed measured formation enthalpies by 0.07 eV per atom and volumes by 1% on average. Its competing phases and elements may have used any of our builds. Put on one zero, their energies agreed within 0.13 meV per atom in nine of ten, but about one magnetic run in fifty ended in another state."}, "notes": ["A learned potential took the relaxation's first steps, and DFT finished it. No distortion of lower symmetry was looked for, except any that an order of spins or orbitals brings, so the crystal may be unstable against one.", "The hull is built from a list of measured and predicted phases of these elements, in the same method. Most of those were relaxed by a learned potential and then loosely by DFT, which in a few left the potential's cell as it was.", "A label such as Cd1 counts that element's sites, in the structure's order.", "The formation energy is relative to hcp Cd, diamond Si and O₂ molecules.", "The gap in r²SCAN is typically 20 to 30% too narrow, by our tests."], "caution": "Some of these results are doubtful; see the notes after them.", "values": {"formation_energy_eV_per_atom": -2.344, "energy_above_hull_meV_per_atom": 21, "cohesive_energy_eV_per_atom": 5.2, "band_gap_eV": 3.34, "gap_is_direct": false, "least_direct_gap_eV": 3.5, "density_g_per_cm3": 5.13, "volume_Å3_per_atom": 12.19, "magnetic_order": "none", "dimensions_of_bonding": 3, "is_polar": false, "nearest_neighbours_Å": {"Si–O": 1.6, "Cd–O": 2.15}, "neighbours": {"Cd1": "6 O (2 at 2.24, 2 at 2.28 and 2 at 2.35 Å) [CdO₆ octahedron, angles 76 to 101°]", "Cd2": "6 O (2 at 2.15, 2 at 2.37 and 2 at 2.71 Å) [CdO₆ octahedron, uneven bonds, angles 75 to 103°; 2 more O at 3.04 Å]", "Si": "4 O at 1.60 to 1.68 Å [SiO₄ tetrahedron, angles 106 to 115°]", "O1": "1 Si at 1.61 Å and 3 Cd (1 at 2.24, 1 at 2.35 and 1 at 2.37 Å)", "O2": "1 Si at 1.60 Å and 2 Cd at 2.15 and 2.28 Å", "O3": "2 Si at 1.67 and 1.68 Å (134° apart) and 1 Cd at 2.71 Å"}, "shortest_distances_of_other_pairs_Å": {"Si–Si": 3.08, "Cd–Cd": 3.18, "Cd–Si": 3.2}, "lowest_mixture_of_other_formulas": [{"formula": "Cd2SiO4", "space_group": "Fddd", "share_of_atoms": 0.7, "formation_energy_eV_per_atom": -2.073, "structure_is_from": "the Materials Project"}, {"formula": "SiO2", "space_group": "P3_221", "share_of_atoms": 0.3, "formation_energy_eV_per_atom": -3.021, "structure_is_from": "the Materials Project"}], "energy_above_that_mixture_meV_per_atom": 13}, "measured": ["Measured on CdSiO3 (P21/c): band gap 5.1 eV (powder, 10 K, synchrotron UV-VUV luminescence excitation edge).", "Measured on CdSiO3 (P21/c): density 4.928 g/cm³.", "Measured on CdSiO3 (rhombic): density 4.93 g/cm³.", "Measured on CdSiO3 (phase not stated): density 4.928 g/cm³.", "Measured on CdSiO3 (phase not stated): formation enthalpy -1189 kJ/mol (298 K).", "Measured on CdSiO3 (monoclinic, P21/c): formation enthalpy -1189 kJ/mol (298 K).", "Measured on CdSiO3 (P21/c): volume 12.62 Å³/atom (293 K, diffraction)."], "structure": {"cell": {"a": 9.993, "b": 9.643, "c": 5.213, "beta": 103.82}, "sites": [["Cd", "4e", 0, 0.0986, 0.25], ["Cd", "4e", 0, 0.7117, 0.25], ["Si", "8f", 0.2057, 0.415, 0.2628], ["O", "8f", 0.1281, 0.0935, 0.6656], ["O", "8f", 0.1271, 0.2763, 0.1444], ["O", "8f", 0.155, 0.4624, 0.5324]], "relaxed_in": "r²SCAN", "before_relaxation": {"source": "a calculated one from the Alexandria database", "space_group": "C2/c", "cell": {"a": 10.35, "b": 9.807, "c": 5.494, "beta": 108.89}, "sites": [["Cd", "4e", 0, 0.1011, 0.25], ["Cd", "4e", 0, 0.725, 0.25], ["Si", "8f", 0.2062, 0.4173, 0.2282], ["O", "8f", 0.1269, 0.0899, 0.6694], ["O", "8f", 0.1286, 0.2722, 0.1484], ["O", "8f", 0.1548, 0.4904, 0.4559]]}}, "notes_on_the_results": {"notes": ["The crystal's relaxation moved far from the starting structure.", "Through its 6 O, Cd1 shares edges with 5 Cd, and corners with 6 Si. Through its 6 O, Cd2 shares edges with 3 Cd, and corners with 8 Si. Through its 4 O, Si shares corners with 7 Cd and 2 Si (Si–O–Si 134°).", "The crystal lies 21 meV per atom above another structure of this formula, a measured one (COD 2206022) in space group P2_1/c. That structure has a formation energy of −2.365 eV per atom and 12.7 Å³ per atom, and is listed with 60 atoms in its primitive cell. On its own mesh of k-points, that structure's gap is 3.3 eV in r²SCAN.", "The relaxed crystal is itself among the listed phases, one built by analogy.", "No moments survive from a start with parallel spins.", "The band gap is indirect, from a point near k = (0.08, 0, 0.38) to Γ. The least direct gap lies at Γ. Here k is in the reciprocal axes of the conventional cell."]}, "run_times": {"relaxation_and_ground_state": ["The learned potential PET-MAD, first guess at the structure, which DFT may not use (20 atoms): 15 s on 4 vCPUs (Intel Xeon).", "r²SCAN single point (20 atoms, 40 k-points, spin-polarised): 27 s on 4 vCPUs (Intel Xeon).", "r²SCAN single point (20 atoms, 180 k-points): 9 s on 16 vCPUs (Intel Xeon).", "r²SCAN relaxation (20 atoms, 40 k-points, 9 steps): 12 s on 16 vCPUs (Intel Xeon).", "r²SCAN single point with band energies (20 atoms, 40 k-points, bands at 97 k-points): 11 s on 16 vCPUs (Intel Xeon).", "r²SCAN single point with band energies, 2 runs (20 atoms, 40 k-points): 15 s (bands at 25 k-points) and 21 s (bands at 30 k-points) on 4 vCPUs (Intel Xeon).", "Together these used 14 vCPU-minutes."]}}